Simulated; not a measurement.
{"formula": "C12H28Br12Cu6N4Pb", "space_group": "R-3", "property": "band gap", "method": {"name": "HSE06, without phonons or spin–orbit coupling, but for the values that name the coupling", "program": "dft", "known_error": "In our tests on ten halides of Tl or Pb, HSE06 without spin–orbit coupling missed the measured gap by 0.3 eV on average, either way."}, "notes": ["The change that spin–orbit coupling makes to the gap is from HSE06 made self-consistent with it.", "HSE06's band edges weren't searched for again with the coupling, so its gap with that may really be narrower.", "In our tests on five halides of Tl or Pb, HSE06's gap with the coupling was 0.4 to 1.0 eV narrower than the measured one.", "Coordinates of k are in the reciprocal axes of the conventional cell.", "The remaining notes are on the crystal's structure and ground state.", "r²SCAN binds monovalent Cu in halides too weakly against divalent Cu and the metal, by 0.3 to 0.5 eV for each Cu atom in our tests against measurement. So it makes the real CuCl, CuBr and CuI unstable, and halides with less Cu too stable."], "caution": "The crystal's structure or ground state is in some doubt; see the notes after the results.", "structure": {"cell": {"a": 11.168, "c": 22.587}, "sites": [["N", "6c", 0, 0, 0.1974], ["N", "6c", 0, 0, 0.3073], ["H", "6c", 0, 0, 0.1517], ["H", "6c", 0, 0, 0.3529], ["H", "18f", 0.0053, 0.1903, 0.1989], ["H", "18f", -0.0195, 0.8032, 0.6977], ["H", "18f", 0.0576, 0.2106, 0.694], ["H", "18f", 0.0423, 0.2049, 0.7982], ["Pb", "3a", 0, 0, 0], ["Cu", "18f", 0.074, 0.226, 0.5311], ["C", "18f", 0.0575, 0.9118, 0.7816], ["C", "18f", 0.0517, 0.9066, 0.7139], ["Br", "18f", 0.0287, 0.8053, 0.0834], ["Br", "18f", 0.0763, 0.2353, 0.4231]], "relaxed_in": "r²SCAN+rVV10", "starting_structure": "a measured one from the Crystallography Open Database"}, "values": {"band_gap_eV": 3.73, "gap_type": "indirect", "valence_top_at": "zone-boundary point k = (0, 0.5, 1)", "conduction_bottom_at": "Γ", "least_direct_gap_eV": 3.78, "least_direct_gap_at": "Γ", "band_gap_with_spin_orbit_eV": 3.28, "least_direct_gap_with_spin_orbit_eV": 3.33}, "ground_state": {"method": "r²SCAN+rVV10", "program": "dft", "energy_above_hull_meV_per_atom": 115, "band_gap_eV": 2.4, "band_gap_with_spin_orbit_eV": 2.16, "magnetic_order": "none"}, "notes_on_the_results": {"notes": ["The remaining notes are on the crystal's structure and ground state.", "Its volume ends 5% smaller than in the measured structure from which it began.", "The ground state's band edges weren't searched for again with spin–orbit coupling, so its gap with that may be too wide."]}, "run_times": {"this_property": ["HSE06 single point with band energies (63 atoms, 16 k-points, bands at 2 k-points): 43 s on 32 vCPUs (AMD EPYC).", "HSE06 single point with band energies (63 atoms, 9 k-points, bands at 2 k-points): 39 s on 16 vCPUs (AMD EPYC).", "HSE06+SOC single point with band energies (63 atoms, 9 k-points, bands at 2 k-points): 3.2 min on 32 vCPUs (AMD EPYC).", "Together these used 2.2 vCPU-hours."]}}